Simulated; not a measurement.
{"formula": "Cu2As2O7", "space_group": "C2/m", "property": "relaxed structure and formation energy", "method": {"name": "r²SCAN", "program": "dft", "known_error": "On oxides and halides in our tests, it missed measured formation enthalpies by 0.07 eV per atom and volumes by 1% on average. Its competing phases and elements may have used any of our builds. Put on one zero, their energies agreed within 0.13 meV per atom in nine of ten, but about one magnetic run in fifty ended in another state."}, "notes": ["DFT took every step of the relaxation. No distortion of lower symmetry was looked for, except any that an order of spins or orbitals brings, so the crystal may be unstable against one.", "The hull is built from a list of measured and predicted phases of these elements, in the same method. Most of those were relaxed by a learned potential and then loosely by DFT, which in a few left the potential's cell as it was.", "In our tests the cohesive energies of 22 transition metals missed by 0.4 eV per atom on average, and a compound carries its elements' errors in proportion.", "A label such as O1 counts that element's sites, in the structure's order.", "A crystal with this formula and space group has been made, but this one began from another, predicted structure, and needn't have the same arrangement of atoms.", "The formation energy is relative to fcc Cu, black As (not its usual form) and O₂ molecules.", "r²SCAN can choose the wrong magnetic order, or give one to a crystal that really has none."], "caution": "Some of these results are doubtful; see the notes after them.", "structure": {"cell": {"a": 6.149, "b": 8.677, "c": 4.841, "beta": 96.23}, "sites": [["Cu", "4g", 0, 0.3104, 0], ["As", "4i", 0.2578, 0, 0.3953], ["O", "2c", 0, 0, 0.5], ["O", "4i", 0.4045, 0, 0.7176], ["O", "8j", 0.2495, 0.1679, 0.2126]], "relaxed_in": "r²SCAN", "before_relaxation": {"source": "a calculated one from the Alexandria database", "space_group": "C2/m", "cell": {"a": 6.206, "b": 8.877, "c": 4.906, "beta": 98.16}, "sites": [["Cu", "4g", 0, 0.3082, 0], ["As", "4i", 0.2565, 0, 0.3895], ["O", "2c", 0, 0, 0.5], ["O", "4i", 0.4139, 0, 0.7208], ["O", "8j", 0.242, 0.1683, 0.2064]]}}, "values": {"formation_energy_eV_per_atom": -1.052, "energy_above_hull_meV_per_atom": 58, "cohesive_energy_eV_per_atom": 4.09, "band_gap_eV": 0.8, "gap_is_direct": false, "least_direct_gap_eV": 0.97, "density_g_per_cm3": 5.03, "volume_Å3_per_atom": 11.67, "magnetic_order": "antiferromagnetic", "kind_of_order_is_decided_in_this_method": true, "net_moment_μB_per_formula_unit": 0.0, "dimensions_of_bonding": 3, "is_polar": false, "nearest_neighbours_Å": {"As–O": 1.7, "Cu–O": 1.95}, "neighbours": {"Cu": "6 O (2 at 1.95, 2 at 2.14 and 2 at 2.18 Å)", "As": "5 O (2 at 1.70, 2 at 1.72 and 1 at 2.20 Å)", "O1": "2 As at 1.72 Å (180° apart)", "O2": "2 As at 1.72 and 2.20 Å and 2 Cu at 2.18 Å", "O3": "1 As at 1.70 Å and 2 Cu at 1.95 and 2.14 Å"}, "shortest_distances_of_other_pairs_Å": {"Cu–Cu": 3.25}, "lowest_mixture_of_other_formulas": [{"formula": "Cu3(AsO4)2", "space_group": "P-1", "share_of_atoms": 0.591, "formation_energy_eV_per_atom": -1.077, "structure_is_from": "the Materials Project"}, {"formula": "CuAs2O6", "space_group": "C2/m", "share_of_atoms": 0.409, "formation_energy_eV_per_atom": -1.157, "structure_is_from": "Alexandria"}], "energy_above_that_mixture_meV_per_atom": 58, "lower_form_from_a_second_start": {"space_group": "C2/m", "cell": {"a": 7.231, "b": 8.247, "c": 4.89, "beta": 111.35}, "sites": [["Cu", "4g", 0, 0.3136, 0], ["As", "4i", 0.2061, 0, 0.4049], ["O", "2c", 0, 0, 0.5], ["O", "4i", 0.3982, 0, 0.7334], ["O", "8j", 0.2071, 0.1676, 0.2158]]}}, "measured": ["Measured on Cu2As2O7 (monoclinic): density 4.67 g/cm³.", "Measured on Cu2As2O7 (C2/c): volume 12.40 Å³/atom (293 K, diffraction)."], "notes_on_the_results": {"notes": ["Through its 6 O, Cu shares edges with 3 Cu and 2 As, and corners with 4 As. Through its 5 O, As shares edges with 2 Cu and 1 As, and corners with 4 Cu and 1 As (As–O–As 180°).", "Started from a learned potential's guess instead, DFT relaxes the crystal into another form, with space group C2/m and 12.35 Å³ per atom, which is 46 meV per atom lower. That form is antiferromagnetic, with moments of up to 0.69 μB within atomic spheres.", "Neighbours in that form: Cu has 6 O (2 at 1.91, 2 at 1.98 and 2 at 2.69 Å). As has 4 O (2 at 1.66, 1 at 1.70 and 1 at 1.72 Å) [AsO₄ tetrahedron, angles 104 to 112°]. O1 has 2 As at 1.72 Å (180° apart). O2 has 1 As at 1.70 Å and 2 Cu at 1.98 Å. O3 has 1 As at 1.66 Å and 2 Cu at 1.91 and 2.69 Å. The shortest Cu–Cu distance is 3.07 Å.", "The other values and the later notes are of the crystal, and not of that form.", "Another structure of this formula, a measured one (COD 4505377) in space group C2/c, lies 56 meV per atom below the crystal. That structure has a formation energy of −1.108 eV per atom and 12.6 Å³ per atom, and is listed with 22 atoms in its primitive cell. On its own mesh of k-points, that structure's gap is 1.5 eV in r²SCAN (a full calculation may find another magnetic order, and a gap that differs by about 1 eV).", "The band gap is indirect, from a point near k = (0.15, 0, 0.39) to Γ. The least direct gap lies at a point near k = (0.28, 0, 0.25). Here k is in the reciprocal axes of the conventional cell.", "Without a U, the gap in r²SCAN of a compound with moments on an open d shell can be several times too narrow."]}, "run_times": {"relaxation_and_ground_state": ["The learned potential PET-MAD, first guess at the structure, which DFT may not use (11 atoms): 14 s on 4 vCPUs (AMD EPYC).", "r²SCAN single point, 13 runs (11 atoms): from 9 s (150 k-points, light settings) to 26 s (150 k-points, spin-polarised, light settings) on 4 vCPUs (AMD EPYC), summing to 3.6 min.", "r²SCAN single point, 25 runs (spin-polarised): from 6 s (22 atoms, 72 k-points, light settings) to 17 s (22 atoms, 144 k-points) on 16 vCPUs (AMD EPYC), summing to 4.3 min.", "r²SCAN relaxation, 5 runs (spin-polarised): from 9 s (11 atoms, 75 k-points, 6 steps) to 17 s (11 atoms, 150 k-points, 5 steps) on 16 vCPUs (AMD EPYC), summing to 65 s.", "r²SCAN single point with band energies, 3 runs (11 atoms, 288 k-points, spin-polarised): from 12 s (bands at 10 k-points) to 30 s (bands at 304 k-points) on 16 vCPUs (AMD EPYC), summing to 58 s.", "Together these used 2.0 vCPU-hours."]}}